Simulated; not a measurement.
{"formula": "Ca2Ti3O8", "space_group": "C2/m", "property": "point defect", "of": {"defect": "interstitial H"}, "method": {"name": "HSE06 supercell at one k-point, with the atoms held where r²SCAN left them after a search in PBEsol, and corrected for its size", "program": "VASP 6.6.1, with our DFT code for the band gap and the permittivities, and pydefect 0.10.1 for the correction", "known_error": "This sort of defect wasn't checked systematically, but donors' levels deeper than 0.1 eV were 0.3 eV from measured ones on average, and anion vacancies' 0.5 eV."}, "notes": ["Charges from +1 to −1 were calculated, in a supercell of 78 atoms whose images lie 10.1 Å apart. There, at one mean-value k-point, away from Γ, VASP relaxed eleven defect structures with PBEsol, and then, with r²SCAN, the best at each charge that the defect held. A relaxation stops, often at its first step in the second functional, once it is predicted to gain under 4 meV more in the first or 8 meV in the second, and that gain is counted. One that runs out of steps may have up to 50 meV left. The size correction (after Kumagai and Oba) uses a static permittivity of 11 to 65 by axis.", "Only its likeliest places were calculated, so a lower one may have been missed. Only the nearest neighbours are listed, so longer bonds may be left out.", "In such a compound of Ti, HSE06's gap may be too wide as well as too narrow, and the levels' depths err with it.", "The remaining notes are on the crystal's structure and ground state.", "In a wide-gap oxide of Ti, V, Nb, Ta, Mo or W, the gap in r²SCAN is typically 0 to 15% below the measured edge of absorption, by our tests."], "structure": {"cell": {"a": 11.134, "b": 6.07, "c": 5.05, "beta": 110.51}, "sites": [["Ca", "4i", 0.2747, 0, 0.8382], ["Ti", "2a", 0, 0, 0], ["Ti", "4h", 0, 0.2662, 0.5], ["O", "4i", 0.0994, 0, 0.4054], ["O", "4i", 0.3965, 0, 0.548], ["O", "8j", 0.1037, 0.2201, 0.8933]], "relaxed_in": "r²SCAN", "starting_structure": "a calculated one from the Materials Project"}, "values": {"host_band_gap_eV": 4.42, "stable_charges": [1, 0], "further_charges_may_be_stable": true, "transition_levels": [{"charges": "+1/0", "above_valence_band_eV": 3.88, "below_conduction_band_eV": 0.54}]}, "ground_state": {"method": "r²SCAN", "program": "our DFT code", "energy_above_hull_meV_per_atom": 9, "magnetic_order": "none"}, "notes_on_the_results": {"notes": ["VASP then ran HSE06 on three of the defect's structures and on the perfect cell, with the atoms held. Those are the states that were stable in r²SCAN or might become so, and the hybrid hasn't tested any other charge. The valence-band top is the perfect cell's highest level, moved by r²SCAN's step from its k-point to the true top, and the gap of 4.4 eV is HSE06's by our DFT code.", "As the Fermi level rises through the gap, the defect's charge goes from +1 to 0. (+1/0) lies 3.88 eV above the valence-band top and 0.54 eV below the conduction-band bottom. No negative state was found to be stable in the gap (but no starting structure put a second electron into the first one's distortion).", "Counting from the valence-band top, the study from r²SCAN's energies, in the same gap, has (+1/0) at 3.73 eV. That study's energy at a charge of 0 isn't plain r²SCAN's, whose self-interaction tends to spread a carrier. The trapped electron's energy is taken from its orbital, as calculated in the same structure without that carrier.", "At a charge of +1, it has 1 O at 0.97 Å. At a charge of 0, with one unpaired electron and 84% of the atoms' spin on one Ti, it has 1 O at 0.98 Å.", "With self-interaction taken out, the study in r²SCAN traps an electron 0.68 eV from the conduction-band bottom, at a charge of 0. Methods can differ by half an eV or more on such a carrier, even on one structure."]}, "run_times": {"this_property": ["Our DFT code, r²SCAN single point (13 atoms, 60 k-points): 7 s on 4 vCPUs (Intel Xeon 6975P-C).", "Our DFT code, HSE06 single point with band energies (13 atoms, 32 k-points, bands at 7 k-points): 51 s on 16 vCPUs (AMD EPYC).", "Our DFT code, r²SCAN single point with band energies (13 atoms, 135 k-points, bands at 4 k-points): 11 s on 4 vCPUs (AMD EPYC).", "Our DFT code, r²SCAN DFPT Γ-point phonons, permittivity and Born charges with their ground state (13 atoms, 60 k-points, further k-points of its own for the field's response): 38 s on 4 vCPUs (AMD EPYC 9R45).", "pydefect, finite-size charge corrections, 20 runs: 2 to 3 s each on 4 vCPUs (AMD EPYC), summing to 52 s.", "Its runs, timed or not, include those on the perfect crystal, and the semilocal search for the defect's structures."]}}